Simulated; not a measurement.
{"formula": "Cs2AgRuCl6", "space_group": "Fm-3m", "property": "refractive index and optical absorption", "method": {"name": "r²SCAN+rVV10 by independent particles, moved to HSE06's gap, without excitons, local fields, phonons or spin–orbit coupling", "program": "dft", "known_error": "We have no test on magnets, and in our tests on 54 other crystals with direct gaps over 1.2 eV, it missed the refractive index measured below the gap by 3% on average."}, "notes": ["The onsets share the error of HSE06's gap. In our one test on a magnet of a 4d or 5d metal HSE06's gap was about 2 eV wider than the measured one, and in 44 magnetic insulators of 3d metals it missed by 0.7 eV on average.", "The remaining notes are on the crystal's structure and ground state.", "Without a U, the gap in r²SCAN+rVV10 of a compound with moments on an open d shell can be several times too narrow.", "r²SCAN+rVV10 can choose the wrong magnetic order, or give one to a crystal that really has none."], "caution": "Some of these results are doubtful; see the notes after them.", "structure": {"cell": {"a": 10.142}, "sites": [["Cs", "8c", 0.25, 0.25, 0.25], ["Ag", "4a", 0, 0, 0], ["Ru", "4b", 0.5, 0.5, 0.5], ["Cl", "24e", 0.2644, 0, 0]], "relaxed_in": "r²SCAN+rVV10", "starting_structure": "a calculated one from the Alexandria database"}, "values": {"refractive_index_at_long_wavelengths": 2.03, "electronic_permittivity": 4.1, "refractive_index_at_589_nm": 2.21, "abbe_number": null, "onset_of_direct_absorption_at_1_per_μm_eV": 2.1, "onset_above_band_gap_eV": 0.0, "onset_of_direct_absorption_at_10_per_μm_eV": 4.16, "direct_absorption_at_589_nm_per_μm": 1.1, "efficiency_of_an_ideal_solar_cell_0.5_μm_thick_by_direct_absorption_percent": 13.1}, "ground_state": {"method": "r²SCAN+rVV10", "program": "dft", "energy_above_hull_meV_per_atom": 3, "magnetic_order": "antiferromagnetic"}, "notes_on_the_results": {"notes": ["Every transition is moved up by 1.40 eV, which makes the least direct gap 2.10 eV, as in HSE06. That is also its band gap.", "The transition across r²SCAN+rVV10's least direct gap is forbidden or nearly so: its Kane energy 2|p|²/m is under 0.01 eV. The first transition at that point whose mean Kane energy is 1 eV or more lies 2.42 eV higher.", "Some polarisation reaches 1 per μm at 2.10 eV, and at 2.47 eV all of them do, a spread of 0.37 eV. In between, the strongest absorption falls back to 0.00 per μm, at 2.36 eV.", "Up to 9 eV, the mean ε₂, smoothed by 0.1 eV, has peaks of 0.38 at 2.6 eV, 8.1 at 4.5 eV, 2.1 at 6.9 eV and 1.8 at 8.2 eV.", "Light of 589 nm lies above the direct gap, so the index there is the real part of a complex one, which we haven't tested and which can change fast with the wavelength. The mean index rises by 0.0543 from 656 to 486 nm, for an Abbe number of 22.2, which doesn't count, since the crystal absorbs at or near those wavelengths.", "Sunlight (AM1.5G) offers 12.5 mA/cm² above the band gap of 2.10 eV, of which a film 500 nm thick on a mirror, with no reflection at its front, absorbs 7.9. With only the radiative loss of a perfect absorber with that gap, a film's efficiency would be 13.1%. That is as uncertain as the absorption near the edge.", "The shift exceeds the gap that it corrects, so the strength of the absorption near the edge is uncertain. Where that absorption is strong, the index is uncertain too, even at long wavelengths. In a magnet one shift for all transitions is crude, and those within an ion's own shell, which colour many such crystals, are missing. Its magnetic order, with its orbitals, has less symmetry than the given structure, and so adds to any difference between polarisations. Domains, or warmth, would average that part out.", "The order of its spins splits polarisations that the given structure makes alike, so the spread of the onsets is unsure, and the birefringence may owe something to that order.", "The remaining notes are on the crystal's structure and ground state.", "The ground state leaves out spin–orbit coupling, which is strong on Ru, and can change or remove the moments, and with them the order and any gap."]}, "run_times": {"this_property": ["HSE06 single point with band energies, with its SCF unconverged, 2 runs (20 atoms, 16 k-points, bands at 2 k-points, spin-polarised): 1.8 to 2.7 min each on 16 vCPUs (Intel Xeon).", "PBEsol+U single point, 2 runs (20 atoms, 4 k-points, spin-polarised): 6 to 11 s each on 4 vCPUs.", "PBEsol+U search for the lowest filling of the orbitals (20 atoms, 4 k-points, spin-polarised, light settings): 40 s on 4 vCPUs (AMD EPYC).", "HSE06 single point with band energies (20 atoms, 16 k-points, bands at 2 k-points, spin-polarised): 72 s on 32 vCPUs (Intel Xeon).", "r²SCAN+rVV10 single point with independent-particle optics (20 atoms, 108 k-points, 199 bands, k·p interpolation between the k-points, spin-polarised): 93 s on 16 vCPUs (Intel Xeon).", "r²SCAN+rVV10 single point with independent-particle optics (20 atoms, 108 k-points, 1 k-point for the optics, 41 empty bands, spin-polarised): 51 s on 16 vCPUs (Intel Xeon).", "Together these used 2.5 vCPU-hours."]}}